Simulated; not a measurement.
{"formula": "CuZr4Se4S4", "space_group": "F-43m", "property": "relaxed structure and formation energy", "method": {"name": "r²SCAN", "program": "dft", "known_error": "On compounds other than oxides and halides in our tests, it missed measured formation enthalpies by 0.06 eV per atom and volumes by 1.6% on average. Its competing phases and elements may have used any of our builds. Put on one zero, their energies agreed within 0.13 meV per atom in nine of ten, but about one magnetic run in fifty ended in another state."}, "notes": ["A learned potential took the relaxation's first steps, and DFT finished it. No distortion of lower symmetry was looked for, except any that an order of spins or orbitals brings, so the crystal may be unstable against one.", "The hull is built from a list of measured and predicted phases of these elements, in the same method. Most of those were relaxed by a learned potential and then loosely by DFT, which in a few left the potential's cell as it was.", "In our tests the cohesive energies of 22 transition metals missed by 0.4 eV per atom on average, and a compound carries its elements' errors in proportion.", "The states at the Fermi level are averaged over about 0.1 eV.", "Our list of phases has no other structure of this formula, so none was compared."], "structure": {"cell": {"a": 10.558}, "sites": [["Cu", "4a", 0, 0, 0], ["Zr", "16e", 0.3747, 0.3747, 0.3747], ["Se", "16e", 0.6278, 0.6278, 0.6278], ["S", "16e", 0.1276, 0.1276, 0.1276]], "relaxed_in": "r²SCAN", "before_relaxation": {"source": "a calculated one, made by putting other elements into a structure from the Materials Project or the Crystallography Open Database and relaxing it with the learned potential PET-OMat", "space_group": "F-43m", "cell": {"a": 10.57}, "sites": [["Cu", "4a", 0, 0, 0], ["Zr", "16e", 0.3748, 0.3748, 0.3748], ["Se", "16e", 0.6285, 0.6285, 0.6285], ["S", "16e", 0.1276, 0.1276, 0.1276]]}}, "values": {"formation_energy_eV_per_atom": -1.549, "energy_above_hull_meV_per_atom": 12, "cohesive_energy_eV_per_atom": 5.29, "band_gap_eV": 0.0, "states_at_fermi_level_per_eV_per_atom": 0.27, "unenhanced_sommerfeld_coefficient_mJ_per_K2_per_mol_of_atoms": 0.63, "density_g_per_cm3": 4.92, "volume_Å3_per_atom": 22.63, "magnetic_order": "none", "dimensions_of_bonding": 3, "is_polar": false, "nearest_neighbours_Å": {"Cu–S": 2.33, "Zr–S": 2.61, "Zr–Se": 2.67}, "neighbours": {"Cu": "4 S at 2.33 Å [CuS₄ tetrahedron]", "Zr": "3 S at 2.61 Å and 3 Se at 2.67 Å [ZrS₃Se₃ octahedron]", "Se": "3 Zr at 2.67 Å", "S": "1 Cu at 2.33 Å and 3 Zr at 2.61 Å"}, "shortest_distances_of_other_pairs_Å": {"Zr–Zr": 3.72}, "lowest_mixture_of_other_formulas": [{"formula": "CuZr2S4", "space_group": "Fd-3m", "share_of_atoms": 0.538, "formation_energy_eV_per_atom": -1.546, "structure_is_from": "the Materials Project"}, {"formula": "ZrSe2", "space_group": "P-3m1", "share_of_atoms": 0.462, "formation_energy_eV_per_atom": -1.577, "structure_is_from": "the Materials Project"}], "energy_above_that_mixture_meV_per_atom": 12}, "notes_on_the_results": {"notes": ["Through its 4 S, Cu shares corners with 12 Zr. Through its 3 Se and 3 S, Zr shares edges with 6 Zr, and corners with 3 Cu.", "The formation energy is relative to fcc Cu, ω-Zr (lower in r²SCAN than its usual form), trigonal Se and orthorhombic S₈.", "No lower state came from starting with parallel spins."]}, "run_times": {"relaxation_and_ground_state": ["The learned potential PET-MAD, first guess at the structure, which DFT may not use (13 atoms): 9 s on 4 vCPUs (AMD EPYC).", "r²SCAN single point, 5 runs (13 atoms): from 10 s (5×5×5 k-mesh, light settings) to 18 s (7×7×7 k-mesh) on 4 vCPUs (AMD EPYC), summing to 71 s.", "r²SCAN relaxation (13 atoms, 5×5×5 k-mesh, 4 steps): 20 s on 4 vCPUs (AMD EPYC).", "r²SCAN single point with band energies (13 atoms, 6×6×6 k-mesh, bands at 47 k-points): 11 s on 16 vCPUs (AMD EPYC).", "Together these used 9.6 vCPU-minutes."]}}